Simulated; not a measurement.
{"formula": "BaMgF4", "space_group": "Cmc2_1", "property": "point defect", "of": {"defect": "interstitial Ba"}, "method": {"name": "r²SCAN supercell at one k-point, searched from several starting structures in PBEsol, corrected for its size, and set against HSE06's band edges", "program": "VASP 6.6.1, with our DFT code for the band edges and the permittivity, and pydefect 0.10.1 for the correction", "known_error": "This sort of defect wasn't checked systematically, but donors' levels deeper than 0.1 eV were 0.4 eV from measured ones on average, and anion vacancies' 0.6 eV; formation energies were 0.5 eV off for Schottky and Frenkel pairs, nearly all in halides, and a like calculation of neutral oxygen vacancies was 0.8 eV off."}, "notes": ["Charges from +2 to 0 were calculated, in a supercell of 48 atoms whose images lie 9.5 Å apart. There, at one mean-value k-point, away from Γ, VASP relaxed six defect structures with PBEsol, and then, with r²SCAN, the best at each charge that the defect held. A relaxation stops, often at its first step in the second functional, once it is predicted to gain under 4 meV more in the first or 8 meV in the second, and that gain is counted. One that runs out of steps may have up to 50 meV left. The size correction (after Kumagai and Oba) uses a static permittivity of 8.0 to 15.4 by axis.", "Only its likeliest places were calculated, so a lower one may have been missed.", "The remaining notes are on the crystal's structure and ground state.", "The gap of a halide in r²SCAN is typically 25 to 35% too narrow, by our tests."], "caution": "Some of these results are doubtful; see the notes after them.", "structure": {"cell": {"a": 4.124, "b": 14.477, "c": 5.819}, "sites": [["Ba", "4a", 0, 0.148, 0], ["Mg", "4a", 0, 0.4141, 0.0366], ["F", "4a", 0, 0.079, 0.5453], ["F", "4a", 0, 0.3039, 0.2337], ["F", "4a", 0, 0.333, 0.772], ["F", "4a", 0, 0.4753, 0.3462]], "relaxed_in": "r²SCAN", "starting_structure": "a measured one from the Crystallography Open Database"}, "values": {"stable_charges": null, "transition_levels": null, "formation_energy_with_fermi_level_at_valence_band_top_eV": null, "formation_energy_with_fermi_level_in_mid_gap_eV": null}, "ground_state": {"method": "r²SCAN", "program": "our DFT code", "energy_above_hull_meV_per_atom": 4, "magnetic_order": "none"}, "notes_on_the_results": {"notes": ["The band edges are HSE06's, by our DFT code, 9.3 eV apart. Aligned by the mean electrostatic potential, HSE06's valence-band top lies 1.07 eV below r²SCAN's, and its conduction-band bottom 0.29 eV above r²SCAN's, whose gap is 7.95 eV with the supercell's settings. Unless it is said below, a deep level stays put while those edges move, so its depth changes by that edge's shift.", "The defect's levels aren't settled, since at a charge of +2, +1 and 0 the whole cell rearranged. Started from the same rearrangement, the perfect supercell gains nothing that matters in PBEsol, so the rearrangement is the defect's own, and reaches too far for this cell.", "These further numbers aren't settled. States at a charge of +2, +1 and 0 aren't counted, since the whole cell rearranged. If they are counted, then by r²SCAN's own states, at +2, +1 and 0, (+2/0) lies 0.93 eV below the conduction-band bottom, and the uncounted state at a charge of +1 misses being stable by 0.09 eV. The formation energy in mid-gap is then −0.76 eV, under the conditions of growth that favour the defect most."]}, "run_times": {"this_property": ["Our DFT code, r²SCAN single point (12 atoms, 48 k-points): 9 s on 4 vCPUs (AMD EPYC).", "Our DFT code, HSE06 single point with band energies (12 atoms, 36 k-points, bands at 3 k-points): 46 s on 16 vCPUs (AMD EPYC).", "Our DFT code, r²SCAN single point with band energies (12 atoms, 135 k-points, bands at 4 k-points): 18 s on 4 vCPUs (AMD EPYC).", "Our DFT code, r²SCAN DFPT Γ-point phonons, permittivity and Born charges with their ground state (12 atoms, 48 k-points, further k-points of its own for the field's response): 18 s on 16 vCPUs (AMD EPYC).", "pydefect, finite-size charge corrections, 7 runs: 2 to 3 s each on 4 vCPUs (AMD EPYC), summing to 17 s.", "Its runs, timed or not, include those on the perfect crystal, and any on an element, but not those behind its hull of competing phases."]}}